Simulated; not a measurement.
{"formula": "Y7FeI12", "space_group": "R-3", "property": "relaxed structure and formation energy", "method": {"name": "r²SCAN+rVV10", "program": "our DFT code", "known_error": "On compounds with a large volume per atom in our tests, it missed measured formation enthalpies by 0.06 eV per atom and volumes by 1.7% on average. Its competing phases and elements may have used any of our builds. Put on one zero, their energies agreed within 0.13 meV per atom in nine of ten, but about one magnetic run in fifty ended in another state."}, "notes": ["A learned potential took the relaxation's first steps, and DFT finished it. No distortion of lower symmetry was looked for, except any that an order of spins or orbitals brings, so the crystal may be unstable against one.", "The values with spin–orbit coupling rest on a further run, with no atom moved and the spins started along c. All the others leave it out. In our tests on six compounds, our DFT code and VASP differed by 0.01 eV per atom on average in the coupling's effect on the formation energy.", "The hull is built from a list of measured and predicted phases of these elements, in the same method. Most of those were relaxed by a learned potential and then loosely by DFT, which in a few left the potential's cell as it was.", "In our tests the cohesive energies of 22 transition metals missed by 0.4 eV per atom on average, and a compound carries its elements' errors in proportion.", "A label such as Y1 counts that element's sites, in the structure's order.", "Our list of phases has no other structure of this formula, so none was compared.", "Without a U, the gap in r²SCAN+rVV10 of a compound with moments on an open d shell can be several times too narrow.", "r²SCAN+rVV10 can choose the wrong magnetic order, or give one to a crystal that really has none."], "caution": "Some of these results are doubtful; see the notes after them.", "values": {"formation_energy_eV_per_atom": -1.363, "energy_above_hull_meV_per_atom": 0, "cohesive_energy_eV_per_atom": 4.0, "band_gap_eV": 0.15, "gap_is_direct": false, "least_direct_gap_eV": 0.27, "density_g_per_cm3": 5.02, "volume_Å3_per_atom": 36.38, "magnetic_order": "ferrimagnetic", "kind_of_order_is_decided_in_this_method": false, "net_moment_μB_per_formula_unit": 1.0, "formation_energy_with_spin_orbit_eV_per_atom": -1.347, "band_gap_with_spin_orbit_eV": 0.15, "dimensions_of_bonding": 3, "is_polar": false, "nearest_neighbours_Å": {"Y–Fe": 2.61, "Y–I": 3.03}, "neighbours": {"Y1": "6 I at 3.03 Å [YI₆ octahedron]", "Y2": "1 Fe at 2.61 Å, 5 I at 3.09 to 3.34 Å and 4 Y (2 at 3.63 and 2 at 3.74 Å)", "Fe": "6 Y at 2.61 Å [octahedron]", "I1": "3 Y (1 at 3.09, 1 at 3.12 and 1 at 3.34 Å)", "I2": "3 Y (1 at 3.03, 1 at 3.17 and 1 at 3.18 Å)"}, "lowest_mixture_of_other_formulas": [{"formula": "Y6FeI10", "space_group": "P-1", "share_of_atoms": 0.85, "formation_energy_eV_per_atom": -1.336, "structure_is_by_analogy": true}, {"formula": "YI2", "space_group": "R3m", "share_of_atoms": 0.15, "formation_energy_eV_per_atom": -1.493, "structure_is_from": "Alexandria"}], "energy_above_that_mixture_meV_per_atom": -4}, "structure": {"cell": {"a": 15.367, "c": 10.674}, "sites": [["Y", "3a", 0, 0, 0], ["Y", "18f", 0.0435, 0.1569, 0.363], ["Fe", "3b", 0, 0, 0.5], ["I", "18f", 0.0165, 0.5871, 0.161], ["I", "18f", 0.0509, 0.1814, 0.8384]], "relaxed_in": "r²SCAN+rVV10", "before_relaxation": {"source": "a calculated one from the Materials Project", "space_group": "R-3", "cell": {"a": 15.576, "c": 10.786}, "sites": [["Y", "3a", 0, 0, 0], ["Y", "18f", 0.043, 0.1563, 0.3655], ["Fe", "3b", 0, 0, 0.5], ["I", "18f", 0.0175, 0.5861, 0.1602], ["I", "18f", 0.0499, 0.1779, 0.8368]]}}, "notes_on_the_results": {"notes": ["Through its 6 I, Y1 shares edges with 6 Y. Through its 5 I, Y2 shares edges with 2 Y, and corners with 6 Y (Y–I–Y 72 to 169°). That count leaves out Fe.", "The formation energy is relative to hcp Y (ferromagnetic in r²SCAN+rVV10, unlike the real metal; the moments lower that metal by about 40 meV per Y atom), ferromagnetic bcc Fe and solid I₂.", "The relaxed crystal is itself among the listed phases, one from the Materials Project, and the Materials Project or the COD lists a sample in its space group.", "The magnetic order is undecided, since the lowest states are too close to rank with confidence.", "The gap depends on the order: in r²SCAN+rVV10 and on the same k-points, another state, with opposed spins and no net moment, has a gap that is 0.08 eV wider.", "A distortion to a lower symmetry strains the crystal by up to 0.4% and shifts atoms by up to 0.08 Å, which is averaged out in the structure that is given.", "The band gap runs from the top of the valence bands at a point near k = (0.29, 0.25, 0.01) in the minority spin to the bottom of the conduction bands at the zone-boundary point k = (0.5, 0, 0.5) in the other. The least direct gap within one spin lies at a point near k = (0.72, −0.11, 0.33). Here k is in the reciprocal axes of the conventional cell.", "Spin–orbit coupling changes the gap by at most a third, and on average narrows the direct gaps by under a third of the least one, so the bands are taken not to be inverted by it. Its band edges weren't searched for again with spin–orbit coupling, so its gap with that may be too wide."]}, "run_times": {"relaxation_and_ground_state": ["Our DFT code, r²SCAN+rVV10 single point, 15 runs: from 12 s (20 atoms, 54 k-points, light settings) to 2.3 min (40 atoms, 32 k-points, spin-polarised, light settings) on 16 vCPUs (AMD EPYC), summing to 14 min.", "Our DFT code, r²SCAN+rVV10 relaxation, 12 runs (spin-polarised): from 35 s (20 atoms, 4×4×4 k-mesh, 2 steps) to 15 min (40 atoms, 80 k-points, 11 steps) on 16 vCPUs (AMD EPYC), summing to 38 min.", "Our DFT code, r²SCAN+rVV10 single point with band energies, 4 runs (20 atoms, spin-polarised): from 54 s (3×3×3 k-mesh, bands at 15 k-points) to 3.5 min (4×4×4 k-mesh, bands at 126 k-points) on 16 vCPUs (AMD EPYC), summing to 8.2 min.", "Our DFT code, r²SCAN+rVV10+SOC single point with band energies (20 atoms, 3×3×3 k-mesh, bands at 15 k-points): 20 min on 16 vCPUs (AMD EPYC).", "Together these used 21 vCPU-hours."]}}